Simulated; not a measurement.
{"formula": "Sc10RuAg3", "space_group": "P6_3/mmc", "property": "core-level shift in X-ray photoemission", "of": {"line": "Sc 2p", "reference": "scandium, in space group 194"}, "method": {"name": "r²SCAN without spin–orbit coupling, with a core electron lifted to the Fermi level on one atom in a supercell of 28 atoms, and the valence electrons relaxed (ΔSCF). Our own script subtracts the reference crystal's result", "program": "VASP 6.6.1", "known_error": "In our tests on 43 lines of metals it missed the measured shifts by 0.3 eV on average, and Pd's and Pt's in intermetallics were about 0.6 too high."}, "notes": ["The sites of Sc are numbered as the structure lists them, and a value without a site is the mean over its atoms.", "A positive shift is a higher binding energy than the reference's. The initial-state part is from the level's depth in the ground state, and the screening part is positive where the hole is screened less well than in the reference. Satellites, vibrations and surfaces are left out.", "The level's depth is from the crystal's own cell, and the screening part from two runs of the supercell with the same settings, with the hole and without. There the hole's atom is a species of its own, and the others may have softer PAW files.", "The reference was calculated at its measured structure."], "structure": {"cell": {"a": 8.764, "c": 9.069}, "sites": [["Sc", "2a", 0, 0, 0], ["Sc", "6h", 0.5409, 0.0818, 0.25], ["Sc", "12k", 0.2084, 0.4168, 0.0571], ["Ru", "2c", "1/3", "2/3", 0.25], ["Ag", "6h", 0.8848, 0.7696, 0.25]], "relaxed_in": "r²SCAN", "starting_structure": "a guess, made by putting other elements into another crystal's structure, and relaxing or resizing it with learned potentials"}, "values": {"binding_energy_from_the_fermi_level_eV": 398.53, "binding_energy_shift_eV": 0.23, "initial_state_part_eV": 0.15, "screening_part_eV": 0.07, "binding_energy_from_the_fermi_level_by_site_eV": {"Sc1": 398.33, "Sc2": 398.65, "Sc3": 398.5}, "binding_energy_shift_by_site_eV": {"Sc1": 0.03, "Sc2": 0.35, "Sc3": 0.2}, "initial_state_part_by_site_eV": {"Sc1": 0.02, "Sc2": 0.32, "Sc3": 0.09}, "screening_part_by_site_eV": {"Sc1": 0.01, "Sc2": 0.03, "Sc3": 0.1}, "counted_from": "the Fermi level", "reference_counted_from": "the Fermi level"}, "ground_state": {"method": "r²SCAN", "program": "our DFT code", "energy_above_hull_meV_per_atom": 0, "magnetic_order": "none"}, "run_times": {"this_property": ["VASP, r²SCAN ground state with its core levels, 2 runs: 26 s (2 atoms, 5,200 k-points) and 29 min (28 atoms, 6×6×6 k-mesh) on 16 vCPUs (AMD EPYC).", "VASP, r²SCAN ΔSCF core-level binding energy from a ground state and a core-hole run, 4 runs: from 11 min to 25 min (both of those: 28 atoms, 4×4×4 k-mesh) on 16 vCPUs, summing to 59 min.", "Together these used 23 vCPU-hours.", "Its runs, timed or not, include those on its reference."]}}